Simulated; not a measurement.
{"formula": "ZnS", "space_group": "P3m1", "property": "band gap under pressure", "method": {"name": "r²SCAN, from cells of slightly less and more volume with the shape and atoms relaxed, at 0 K", "program": "dft", "known_error": "In our tests of r²SCAN on nine mostly stiff crystals without moments, the gap's dE/d ln V was on average 1.0 eV from the measured one and its dE/dP 7 meV per GPa, though a soft crystal's error per GPa can be many times that."}, "notes": ["The remaining notes are on the crystal's structure and ground state.", "The gap in r²SCAN is typically 20 to 30% too narrow, by our tests."], "values": {"gap_slope_with_pressure_meV_per_GPa": 58.8, "gap_slope_with_log_volume_eV": -4.62, "least_direct_gap_slope_with_log_volume_eV": -4.62, "hydrostatic_bulk_modulus_GPa": 78.6}, "measured": ["Measured on ZnS (zincblende, F-43m): bulk modulus 77.6 GPa.", "Measured on ZnS (F-43m): bulk modulus 77.1 GPa.", "Measured on ZnS (phase not stated): bulk modulus 77.6 GPa.", "Measured on ZnS (phase not stated): pressure slope of the gap 57 meV/GPa.", "Measured on ZnS (phase not stated): pressure slope of the gap 57 meV/GPa (direct gap).", "Measured on ZnS (sphalerite, F-43m): pressure slope of the gap 56 meV/GPa."], "structure": {"cell": {"a": 3.81, "c": 62.266}, "sites": [["Zn", "1a", 0, 0, 0], ["Zn", "1a", 0, 0, 0.1001], ["Zn", "1a", 0, 0, 0.2002], ["Zn", "1a", 0, 0, 0.3501], ["Zn", "1a", 0, 0, 0.5001], ["Zn", "1a", 0, 0, 0.6501], ["Zn", "1a", 0, 0, 0.8], ["Zn", "1b", "1/3", "2/3", 0.1501], ["Zn", "1b", "1/3", "2/3", 0.3001], ["Zn", "1b", "1/3", "2/3", 0.45], ["Zn", "1b", "1/3", "2/3", 0.5501], ["Zn", "1b", "1/3", "2/3", 0.7], ["Zn", "1b", "1/3", "2/3", 0.8499], ["Zn", "1b", "1/3", "2/3", 0.95], ["Zn", "1c", "2/3", "1/3", 0.0501], ["Zn", "1c", "2/3", "1/3", 0.2501], ["Zn", "1c", "2/3", "1/3", 0.4001], ["Zn", "1c", "2/3", "1/3", 0.6001], ["Zn", "1c", "2/3", "1/3", 0.75], ["Zn", "1c", "2/3", "1/3", 0.9], ["S", "1a", 0, 0, 0.0626], ["S", "1a", 0, 0, 0.1627], ["S", "1a", 0, 0, 0.3126], ["S", "1a", 0, 0, 0.4625], ["S", "1a", 0, 0, 0.6126], ["S", "1a", 0, 0, 0.7625], ["S", "1a", 0, 0, 0.9625], ["S", "1b", "1/3", "2/3", 0.1126], ["S", "1b", "1/3", "2/3", 0.2626], ["S", "1b", "1/3", "2/3", 0.4125], ["S", "1b", "1/3", "2/3", 0.5126], ["S", "1b", "1/3", "2/3", 0.6626], ["S", "1b", "1/3", "2/3", 0.8125], ["S", "1b", "1/3", "2/3", 0.9126], ["S", "1c", "2/3", "1/3", 0.0125], ["S", "1c", "2/3", "1/3", 0.2127], ["S", "1c", "2/3", "1/3", 0.3626], ["S", "1c", "2/3", "1/3", 0.5626], ["S", "1c", "2/3", "1/3", 0.7125], ["S", "1c", "2/3", "1/3", 0.8625]], "relaxed_in": "r²SCAN", "starting_structure": "a calculated one from the Materials Project"}, "ground_state": {"method": "r²SCAN", "program": "dft", "energy_above_hull_meV_per_atom": 0, "band_gap_eV": 2.72, "magnetic_order": "none"}, "notes_on_the_results": {"notes": ["With 2% less and more volume (steps of 0.02 in ln V), and the shape and atoms relaxed, the pressure changes by +1.64 and −1.50 GPa, which is a bulk modulus of 78.6 GPa. Each 1% of volume changes a by 0.34% and c by 0.32%.", "The r²SCAN gap changes by +93 meV when squeezed and by −92 meV when stretched, so dE/d ln V is −4.62 eV and dE/dP is 58.8 meV per GPa.", "The gap stays direct, so the least direct gap has nearly the same slope."]}, "run_times": {"this_property": ["r²SCAN relaxation in a fixed cell, 5 runs (40 atoms, 100 k-points): from 19 s (1 step) to 1.9 min (4 steps) on 16 vCPUs, summing to 4.4 min.", "r²SCAN single point with band energies, 3 runs (40 atoms, 36 k-points, bands at 19 k-points): 26 to 32 s each on 16 vCPUs (Intel Xeon), summing to 86 s.", "Together these used 93 vCPU-minutes."]}}